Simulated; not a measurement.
{"molecule": "WHF2", "what": "The cross section and rate for the ionisation of difluorohydridotungsten by electrons, with its polarisability, in the gas", "formula": "HF2W", "about": "Each species is calculated as one molecule in vacuum, in its lowest form found. Molecules are chosen to fill series, and some have never been made.", "series": ["The ions of MHF2, in the gas", "The ions of WF2X, in the gas", "The ions of WHX2, in the gas", "The ions of WHₙF2, in the gas", "The ions of WH₃₋ₙFₙ, in the gas", "The ions of WHFₙ, in the gas"], "method": {"structure": "The lowest form found of the neutral, a quartet, from starts that the learned potential OrbMol-v2 proposed. It was relaxed in ωB97X-D3(BJ), in PySCF.", "cross_section": "The binary-encounter-Bethe (BEB) model of Kim and Rudd (Phys. Rev. A 50, 3954), a formula with no fitted constant, on the binding and kinetic energies of Hartree–Fock orbitals from PySCF 2.15.1. Those are in def2-TZVP. The level with the largest share (100%) of the orbital that ωB97X-D3(BJ)'s ion lacks is moved to ωB97M-V's vertical ionisation energy, as is any that lies above that, and the others keep Hartree–Fock's energies, which are often too deep. The rates depend strongly on those levels, so they're rougher than the peak. It's the total over all the ions that a collision gives, but leaves out excitation followed by autoionisation. Orbitals of like energies are listed together. Atoms beyond Ne have that basis uncontracted, and SBKJC core potentials, after Huo and Kim (Chem. Phys. Lett. 319, 576). Ionisation from those cores is left out.", "on_G₀W₀'s_levels": "The same sum, on ωB97X-D3(BJ)'s orbitals in that basis, with their binding energies from PySCF's G₀W₀ (density-fitted, by analytic continuation), and with no level moved. Each estimates a band of the photoelectron spectrum, without spin–orbit coupling, though beyond about 20 eV a real band often breaks up into satellites. Levels that DFT puts deeper than 40 eV only keep DFT's energies, and are marked so. A level's make-up is Löwdin's, in the free atoms' orbitals. Each spin has levels of its own, which only roughly stand for the ion's multiplets.", "dipole_and_polarisability": "ωB97M-V without its VV10 term, in PySCF, with all electrons in x2c-TZVPPall and diffuse functions. The polarisability is the electronic part alone, from the dipole in small static fields."}, "checks_against_measurements": ["On 1 measured peak cross section of a transition metal's compound, BEB on Hartree–Fock's levels is off by 0.30 Å² (2.0%), but that is too few to judge. BEB on G₀W₀'s levels is off by 9.7%.", "The rates, and the cross sections away from the peak, aren't checked.", "On 23 measured first photoelectron bands of transition metals' compounds (mostly closed shells), G₀W₀ is off by a mean of 0.25 eV (2.6%) and at most 0.7 eV, which passes the limit of 5% that was set beforehand. Their deeper levels aren't checked.", "On 16 measured polarisabilities (of hydrides, halides, three metallocenes and OsO4), ωB97M-V is off by a mean of 0.31 Å³ (3.6%), which passes the limit of 6% that was set beforehand, as do its trends. It had no case like this one, so this counts as unchecked."], "doubts": ["Some of these results are doubtful; see the notes after them."], "vertical_ionisation_energy_eV": {"ωB97M-V": 8.7, "PBE0-D3(BJ)": 8.75, "r²SCAN-D4": 8.61, "B2GP-PLYP-D3(BJ)": 8.64, "CCSD(T)": 8.66}, "Hartree–Fock_orbitals_[binding_eV,kinetic_eV,electrons]": [[10.5, 61.8, 1, "moved to the ionisation energy"], [10.8, 34.8, 1], [11.3, 49.0, 1], [13.2, 21.0, 1], [13.3, 26.7, 1], [17.2, 81.5, 4], [17.5, 77.4, 2], [18.1, 80.7, 3], [18.7, 77.6, 3], [41.9, 106.1, 4], [51.1, 51.5, 1], [53.5, 50.6, 2], [57.3, 49.4, 3], [93.5, 37.0, 1], [96.7, 36.2, 1], [715.0, 1013.4, 4]], "BEB_cross_section_Å²": {"10 eV": 0.076, "12 eV": 0.284, "15 eV": 0.848, "20 eV": 2.02, "30 eV": 4.14, "50 eV": 5.99, "70 eV": 6.64, "100 eV": 6.81, "200 eV": 5.9, "500 eV": 3.75, "1000 eV": 2.35}, "its_peak": {"eV": 93, "Å²": 6.82}, "BEB_rate_coefficient_for_Maxwellian_electrons_m³_per_s": {"kT = 2 eV": {"value": 1.6e-16, "with_the_methods'_highest_and_lowest_ionisation_energies": [1.6e-16, 1.6e-16]}, "kT = 3 eV": {"value": 1.2e-15, "with_the_methods'_highest_and_lowest_ionisation_energies": [1.2e-15, 1.2e-15]}, "kT = 5 eV": {"value": 7.7e-15, "with_the_methods'_highest_and_lowest_ionisation_energies": [7.7e-15, 7.8e-15]}, "kT = 10 eV": {"value": 4.2e-14, "with_the_methods'_highest_and_lowest_ionisation_energies": [4.1e-14, 4.2e-14]}}, "on_G₀W₀'s_levels": {"G₀W₀_levels_[binding_eV,kinetic_eV,electrons,make-up]": [[8.5, 62.3, 1, "79% W 5d"], [9.4, 48.1, 1, "92% W 5d"], [9.7, 34.9, 1, "69% W 5d, 29% W 6s"], [12.4, 24.9, 1, "62% H 1s"], [12.7, 28.6, 1, "56% H 1s, 20% W 5d"], [15.1, 82.4, 4, "95% F 2p"], [15.6, 77.4, 3, "88% F 2p"], [16.1, 79.0, 3, "83% F 2p"], [16.7, 79.5, 2, "84% F 2p"], [36.2, 107.7, 4, "91% F 2s"], [47.6, 51.0, 1, "100% W 5p", "DFT's"], [49.2, 50.0, 2, "97% W 5p", "DFT's"], [50.7, 49.7, 3, "98% W 5p", "DFT's"], [85.4, 37.2, 2, "99% W 5s", "DFT's"], [673.7, 1012.9, 4, "100% F 1s", "DFT's"]], "BEB_cross_section_Å²": {"10 eV": 0.148, "12 eV": 0.533, "15 eV": 1.26, "20 eV": 2.92, "30 eV": 5.3, "50 eV": 7.29, "70 eV": 7.97, "100 eV": 8.06, "200 eV": 6.86, "500 eV": 4.3, "1000 eV": 2.68}, "its_peak": {"eV": 88, "Å²": 8.09}, "BEB_rate_coefficient_for_Maxwellian_electrons_m³_per_s": {"kT = 2 eV": 2.7e-16, "kT = 3 eV": 1.9e-15, "kT = 5 eV": 1.1e-14, "kT = 10 eV": 5.5e-14}, "agreement": "Its first level, at 8.53 eV, is 2% below ωB97M-V's vertical ionisation energy without its spin–orbit shift. Its peak is 19% above that on Hartree–Fock's levels, and its rate at kT = 3 eV is 56% above theirs."}, "in_ωB97M-V": {"dipole_moment_D": 0.49, "mean_polarisability_Å³": 6.37}, "atoms_in_ωB97X-D3(BJ)_Å": "W 0.000 0.000 0.000; H -0.363 0.788 -1.488; F -1.367 -0.071 1.279; F 1.728 -0.698 0.188", "notes_on_the_results": {"doubts": ["The doublet of WHF2 lies too close to its quartet to be sure of its spin."]}, "run_times": ["ωB97X-D3(BJ) relaxations of a neutral species, with its vibrations, and its single points in four functionals and with spin–orbit coupling, and its ions at that structure, its Hartree–Fock orbitals and its dipole in small fields, in PySCF (4 atoms): 563 s on 4 vCPUs (AMD EPYC).", "ωB97X-D3(BJ) single points of a neutral and its cation, with the neutral's Hartree–Fock orbitals and G0W0 levels, in PySCF (4 atoms): 21 s on 4 vCPUs (Intel Xeon)."]}